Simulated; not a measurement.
{"formula": "CsTbCdSe3", "space_group": "Cmcm", "property": "the gap and the moments in a hybrid functional", "method": {"name": "a hybrid functional, starting from the crystal as relaxed in r²SCAN+rVV10", "program": "dft", "settings": {"hybrid": "PBE0"}, "run_in": "PBE0", "as_run": ["The DFT code calculated the crystal as relaxed in r²SCAN+rVV10, with no atom moved, in PBE0, which has 25% exact exchange at every range, with the rest of exchange and correlation from PBE."], "in_general": "Bands and any moments are made self-consistent in the hybrid from the ground state's magnetic order, with atoms held and without spin–orbit coupling. The less a crystal screens, the more exact exchange it needs. In our tests against 125 nonmagnetic solids' measured gaps, HSE06 was mostly nearer where PBE0 gave under 5 eV, which averaged 0.5 too wide. PBE0 was nearer above. Beyond 6.5 eV both fell short. The DFT code gives the levels and the moments, and our own scripts find the band edges among them.", "caveats": ["The 4f electrons of Tb are held in the core, so these bands lack their levels, some of which may really lie inside a gap.", "Our PAW files hold the 4f electrons of Tb in the core, as those of a trivalent ion, so its 4f moments and levels are left out unless a method treats that shell by name."]}, "notes": ["The DFT code calculated the crystal as relaxed in r²SCAN+rVV10, with no atom moved, in PBE0, which has 25% exact exchange at every range, with the rest of exchange and correlation from PBE.", "The 4f electrons of Tb are held in the core, so these bands lack their levels, some of which may really lie inside a gap."], "structure": {"cell": {"a": 4.254, "b": 15.818, "c": 11.094}, "sites": [["Cs", "4c", 0, 0.257, 0.25], ["Tb", "4a", 0, 0, 0], ["Cd", "4c", 0, 0.5427, 0.25], ["Se", "4c", 0, 0.9405, 0.25], ["Se", "8f", 0, 0.3787, 0.5449]], "relaxed_in": "r²SCAN+rVV10", "starting_structure": "a measured one from the Crystallography Open Database"}, "values": {"band_gap_by_PBE0_in_eV": 3.76}, "notes_on_the_results": {"notes": ["Band gap (PBE0): 3.76 eV, direct, at Γ. r²SCAN+rVV10's own gap is 2.61 eV, from Γ to the zone-boundary point k = (0, 1, 0), and its least direct gap is 2.64 eV. Here k is in the reciprocal axes of the conventional cell."]}, "run_times": {"this_calculation": ["PBE0 single point with band energies (12 atoms, 24 k-points, bands at 3 k-points): 82 s on 16 vCPUs (AMD EPYC)."]}}